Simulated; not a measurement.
{"formula": "ScRh4CuIn2", "space_group": "P4/mmm", "property": "electric field gradients and quadrupole couplings", "method": {"name": "r²SCAN", "program": "dft", "known_error": "In our tests on 74 crystals, 83 quadrupole couplings of various elements lay typically 10% from the measured ones, and within 25% four times in five, though small ones can be far off."}, "notes": ["The gradients are for atoms at rest. Vzz is the tensor's principal value of largest size. A coupling is the size of eQVzz/h, for the isotope's tabulated quadrupole moment Q (Stone, IAEA, INDC(NDS)-0833, 2021). A site's number counts its element's sites in the structure's order.", "Spin–orbit coupling is left out, which can move the gradients at and beside In. In our tests it moved some heavy elements' by next to nothing, and Bi's in Bi₂Se₃ by over half."], "caution": "Some of these results are doubtful; see the notes after them.", "values": {"sites": {"Sc": {"Vzz_1e21_V_per_m2": -0.16, "asymmetry": 0.0, "isotope": "45Sc", "quadrupole_coupling_size_MHz": 0.845, "highest_NQR_line_MHz": 0.181}, "Rh": {"Vzz_1e21_V_per_m2": -2.19, "asymmetry": 0.42}, "Cu": {"Vzz_1e21_V_per_m2": 0.65, "asymmetry": 0.0, "Vzz_axis": "along c", "isotope": "63Cu", "quadrupole_coupling_size_MHz": 3.45, "highest_NQR_line_MHz": 1.72}, "In1": {"Vzz_1e21_V_per_m2": -2.38, "asymmetry": 0.0, "isotope": "115In", "quadrupole_coupling_size_MHz": 44.5, "highest_NQR_line_MHz": 7.41}, "In2": {"Vzz_1e21_V_per_m2": 2.79, "asymmetry": 0.0, "isotope": "115In", "quadrupole_coupling_size_MHz": 52.2, "highest_NQR_line_MHz": 8.69}}}, "structure": {"cell": {"a": 4.435, "c": 6.282}, "sites": [["Sc", "1a", 0, 0, 0], ["Rh", "4i", 0, 0.5, 0.2587], ["Cu", "1d", 0.5, 0.5, 0.5], ["In", "1b", 0, 0, 0.5], ["In", "1c", 0.5, 0.5, 0]], "relaxed_in": "r²SCAN", "starting_structure": "a calculated one from the Open Quantum Materials Database"}, "ground_state": {"method": "r²SCAN", "program": "dft", "energy_above_hull_meV_per_atom": 8, "magnetic_order": "none"}, "notes_on_the_results": {"notes": ["By Löwdin's projections, Cu's d orbitals hold 9.72 electrons, and dxy + dx²−y² − (dxz + dyz)/2 − dz² is 0.00, with z along the axis of Vzz. These counts move charge from anions to cations, so they compare only between sites with like neighbours, and to about 0.03 electron. A positive imbalance makes Vzz more positive, but uneven p orbitals, which aren't counted, often outweigh it.", "At Sc, Rh, In1 and In2, a coarser mesh of k-points may change the gradient by up to a quarter, or by 0.04 × 10²¹ V/m² where it is small."]}, "run_times": {"this_property": ["r²SCAN single point with electric field gradients (8 atoms, 3,042 k-points): 19 s on 16 vCPUs (AMD EPYC).", "r²SCAN single point with electric field gradients (8 atoms, 1,372 k-points): 29 s on 4 vCPUs (AMD EPYC).", "r²SCAN single point (8 atoms, 720 k-points): 23 s on 4 vCPUs (AMD EPYC).", "Together these used 8.5 vCPU-minutes."]}}